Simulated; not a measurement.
{"formula": "Y4SiAs2S", "space_group": "P2/m", "property": "band gap", "method": {"name": "HSE06, without phonons or spin–orbit coupling", "program": "dft", "known_error": "In our tests HSE06 closed several narrow gaps, of up to 0.3 eV, and an optical one of 0.75 eV. A zero can also be false where the real crystal has a lower symmetry."}, "notes": ["The calculation keeps the crystal's symmetry, so it could miss a gap that needs orbitals or charges to order, or atoms to pair."], "structure": {"cell": {"a": 7.065, "b": 4.076, "c": 7.074, "beta": 109.31}, "sites": [["Y", "2m", 0.2497, 0, 0.7545], ["Y", "2n", 0.2475, 0.5, 0.2484], ["Si", "1a", 0, 0, 0], ["As", "1e", 0.5, 0.5, 0], ["As", "1g", 0.5, 0, 0.5], ["S", "1f", 0, 0.5, 0.5]], "relaxed_in": "r²SCAN", "starting_structure": "a calculated one from the Alexandria database"}, "values": {"band_gap_eV": 0.0}, "ground_state": {"method": "r²SCAN", "program": "dft", "energy_above_hull_meV_per_atom": 35, "band_gap_eV": 0.0, "magnetic_order": "none"}, "run_times": {"this_property": ["HSE06 single point with band energies (8 atoms, 80 k-points, bands at 6 k-points): 16 s on 16 vCPUs (AMD EPYC)."]}}